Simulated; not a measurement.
{"formula": "GaBO3", "space_group": "R-3c", "property": "Seebeck coefficient against doping and temperature", "of": {"carriers": "holes"}, "method": {"name": "Boltzmann equation at a constant relaxation time, on HSE06's bands with spin–orbit coupling, as our own script fitted them to its levels and r²SCAN's", "program": "The DFT code and BoltzTraP2 26.3.1"}, "notes": ["BoltzTraP2 interpolated the bands from 256 k-points that symmetry leaves distinct, and misses further points near the edges by about 1 meV.", "Each mass is that of one parabolic band with as many holes and the same conductivity or Seebeck coefficient.", "The values without an axis are for grains of all orientations side by side.", "While one sign of carrier conducts, the coefficient depends on how the relaxation time changes with energy, and not on its length. The second set of values has scattering in proportion to the density of states, which in doped crystals missed measurements by more, nearly always falling short, and sometimes had the wrong sign.", "Doping only moves the Fermi level in the static crystal's bands, which is crude at 10²¹ per cm³. Phonon drag and polarons are left out, and whether the crystal can be so doped or so heated isn't calculated.", "The remaining notes are on the crystal's structure and ground state.", "The gap in r²SCAN is typically 20 to 30% too narrow, by our tests."], "caution": "Some of these results are doubtful; see the notes after them.", "structure": {"cell": {"a": 4.572, "c": 14.198}, "sites": [["Ga", "6b", 0, 0, 0], ["B", "6a", 0, 0, 0.25], ["O", "18e", 0.301, 0, 0.25]], "relaxed_in": "r²SCAN", "starting_structure": "a measured one from the Crystallography Open Database"}, "values": {"net_doping_per_cm3": [1e+18, 1e+19, 1e+20, 1e+21], "seebeck_coefficient_microvolt_per_K": {"300 K": [791, 592, 396, 210], "600 K": [868, 670, 472, 275], "900 K": [900, 702, 504, 306]}, "seebeck_coefficient_with_scattering_by_density_of_states_microvolt_per_K": {"300 K": [686, 488, 296, 136], "600 K": [818, 620, 423, 235], "900 K": [877, 679, 481, 286]}, "seebeck_coefficient_by_axis_microvolt_per_K": {"a": {"300 K": [792, 594, 397, 210], "600 K": [864, 666, 467, 270], "900 K": [892, 694, 496, 297]}, "c": {"300 K": [785, 587, 390, 207], "600 K": [884, 686, 488, 293], "900 K": [925, 726, 528, 331]}}, "conductivity_over_relaxation_time_1e18_per_ohm_m_s": {"300 K": [0.013, 0.12, 1.2, 12], "600 K": [0.01, 0.1, 0.99, 9.7], "900 K": [0.0084, 0.084, 0.84, 8.3]}, "conductivity_over_relaxation_time_by_axis_1e18_per_ohm_m_s": {"a": {"300 K": [0.015, 0.15, 1.5, 14], "600 K": [0.012, 0.12, 1.1, 11], "900 K": [0.0094, 0.094, 0.94, 9.2]}, "c": {"300 K": [0.0084, 0.083, 0.83, 7.8], "600 K": [0.0069, 0.069, 0.69, 6.7], "900 K": [0.0064, 0.064, 0.64, 6.4]}}, "fermi_level_below_the_valence_band_top_eV": {"300 K": [-0.16, -0.1, -0.04, 0.03], "600 K": [-0.39, -0.27, -0.15, -0.03], "900 K": [-0.64, -0.46, -0.28, -0.1]}, "conductivity_mass_in_electron_masses": {"300 K": [2.3, 2.3, 2.3, 2.4], "600 K": [2.8, 2.8, 2.8, 2.9], "900 K": [3.3, 3.3, 3.3, 3.4]}, "seebeck_mass_in_electron_masses": {"300 K": [10, 10, 10, 10], "600 K": [9.1, 9.1, 9.1, 9.0], "900 K": [7.8, 7.8, 7.8, 7.6]}, "highest_power_factor_over_relaxation_time_1e10_W_per_m_K2_s": {"300 K": 52, "600 K": 73, "900 K": 77}, "doping_at_that_power_factor_per_cm3": {"300 K": 1e+21, "600 K": 1e+21, "900 K": 1e+21}, "seebeck_coefficient_at_that_power_factor_microvolt_per_K": {"300 K": 210, "600 K": 275, "900 K": 306}, "gap_of_these_bands_eV": 6.25}, "ground_state": {"method": "r²SCAN", "program": "dft", "energy_above_hull_meV_per_atom": 0, "magnetic_order": "none"}, "notes_on_the_results": {"notes": ["The bands are r²SCAN's, corrected by a fit to HSE06's own levels at 59 k-points. Near the edges the fit misses a point that is left out of it by about 2 meV, on average.", "The bands have a gap of 6.25 eV, against a gap of 5.03 eV in r²SCAN with spin–orbit coupling.", "Within 0.3 eV of their top, the valence bands have maxima at Γ (one valley, shared by 2 bands), at a point near k = (0.28, 0.28, 0) (6 valleys, 0.02 eV lower) and at a point near k = (0.34, 0.31, 0.5) (6 valleys, 0.15 eV lower). Here k is in the reciprocal axes of the conventional cell. Valleys with a barrier of under 15 meV between them count as one.", "The highest power factor is sought among the dopings of 10¹⁷ to 10²¹ per cm³ that give the coefficient the carriers' own sign, and leave the Fermi level within 0.5 eV of the gap. At 300, 600 and 900 K it is still rising at one of those limits."], "on_the_method": {"known_error": "In our only tests with gaps over 1 eV in r²SCAN, on three oxides and TiCoSb, whose gaps reach 2.2 eV, it fell short of all 14 measured coefficients, typically by a third."}}, "run_times": {"this_property": ["r²SCAN+SOC single point with band energies, 3 runs (10 atoms, 100 k-points): from 7 s (bands at 28 k-points) to 24 s (bands at 201 k-points) on 16 vCPUs (AMD EPYC), summing to 40 s.", "r²SCAN+SOC single point with band energies, 2 runs (10 atoms, 100 k-points): 11 s (bands at 13 k-points) and 13 s (bands at 15 k-points) on 4 vCPUs (AMD EPYC).", "Gaussian-process model of a hybrid's correction to the bands, 3 runs: 2 s each on 4 vCPUs (AMD EPYC), summing to 6 s.", "HSE06+SOC single point with band energies, 2 runs (10 atoms, 4×4×4 k-mesh, light settings): 48 s (bands at 20 k-points) and 51 s (bands at 26 k-points) on 16 vCPUs (AMD EPYC).", "BoltzTraP2, band interpolation and Boltzmann transport (10 atoms, 6 bands, 256 irreducible k-points): 7 s on 4 vCPUs (AMD EPYC).", "BoltzTraP2, band interpolation and search for valleys (10 atoms, 6 bands, 256 irreducible k-points): 3 s on 4 vCPUs (AMD EPYC).", "Together these used 40 vCPU-minutes."]}}